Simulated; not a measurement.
{"formula": "CuMn2S4", "space_group": "Fd-3m", "property": "magnetocrystalline anisotropy and orbital moments", "method": {"name": "r²SCAN with spin–orbit coupling, by second variation with a local stand-in for r²SCAN's exchange–correlation kernel in the spins' response", "program": "dft", "known_error": "We haven't tested its orbital moments against measurements."}, "notes": ["Orbital moments are means over a site's atoms, within atomic spheres, in second variation, and positive where parallel to the atom's spin.", "The finest k-mesh has 216 points, with 137 empty bands and a smearing of 0.1 eV.", "The remaining notes are on the crystal's structure and ground state.", "Without a U, r²SCAN can turn an insulating sulfide or selenide with moments into a metal, as r²SCAN did GaV₄S₈ in our tests, though most such metals had no gap in HSE06 either.", "r²SCAN can give a metal moments that are too large, or that the real one lacks, and can choose the wrong order."], "values": {"anisotropy_constant_MJ_per_m3": null, "spin_magnetisation_T": 0.67, "orbital_moments_μB": {"spins along a": {"Cu": 0.015}}}, "structure": {"origin_choice": 2, "cell": {"a": 9.895}, "sites": [["Cu", "8a", 0.125, 0.125, 0.125], ["Mn", "16d", 0.5, 0.5, 0.5], ["S", "32e", 0.2568, 0.2568, 0.2568]], "relaxed_in": "r²SCAN", "starting_structure": "a calculated one, made by putting other elements into a structure from the Materials Project or the Crystallography Open Database and relaxing it with the learned potential PET-OMat"}, "ground_state": {"method": "r²SCAN", "program": "dft", "energy_above_hull_meV_per_atom": 0, "magnetic_order": "ferromagnetic"}, "notes_on_the_results": {"notes": ["Spin–orbit coupling is added to the collinear state by second variation. In r²SCAN the spin moments within atomic spheres are Cu −0.14, Mn 3.54, S −0.09 μB.", "The crystal and its order are cubic, so to second order in the coupling no direction is favoured. The fourth-order constant that is left isn't calculated. In a metal it is usually some hundredths of a MJ/m³, but can be much more where an atom has a large orbital moment."]}, "run_times": {"this_property": ["r²SCAN single point with force-theorem magnetic anisotropy (14 atoms, 6×6×6 k-mesh, spin-polarised): 73 s on 4 vCPUs (AMD EPYC)."]}}